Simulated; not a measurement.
{"property": "capture of carriers at a defect's level", "host": "α-Al₂O₃", "formula": "Al2O3", "space_group": "R-3c", "defect": "F on a site of O", "symbol": "F_O", "level": "(0/-1)", "series": ["Capture at the levels of F_O in α-Al₂O₃", "Capture at the (0/-1) level of F_O in α-Al₂O₃, alone and with a neighbouring defect", "Capture at the (0/-1) level of defects on a site of O in α-Al₂O₃", "Capture at the (0/-1) level of F on an anion's site, in several hosts"], "method": "Every value is calculated by DFT, and not measured, in our plane-wave PAW DFT code. Each is under its method's name: the screened hybrid HSE06; DD-r²SCAN, which is r²SCAN with a share of 1/ε∞ = 0.322 of unscreened exact exchange; the middle-range hybrid HISS; or plain r²SCAN, whose gap is too narrow. The cell has 190 sites, on r²SCAN's lattice, with one mean-value k-point and smooth cutoffs centred on 510 eV (HSE06 and HISS) and 570 eV (DD-r²SCAN and r²SCAN). Each charge's start came from a search of many sites, shapes and spins in r²SCAN and HSE06, on an earlier build. HSE06 relaxed those starts. To find two states that a downhill path joins, one charge's structure is then given the other charge and relaxed. Each method relaxed both states at those spins, and followed each along the line through the minima, with closed shells kept unpolarised. Lower electronic states were searched for at both minima's structures, and not at the other points. The points take a looser SCF tolerance than the default, which moved a test's energy by under 0.2 meV. Where the carrier leaves its orbital on the defect, the difference of the two curves is extended as a straight line. Levels have Kumagai and Oba's correction (Phys. Rev. B 89, 195205), and count from that method's own band edges. The ions beyond the cell are added, as a second vibration that a point charge displaces, to the relaxation energies, Huang–Rhys factors, light, barriers and cross-sections. Cross-sections follow Alkauskas, Yan and Van de Walle (Phys. Rev. B 90, 075202), on each method's anharmonic curves. All take HSE06's electron–phonon coupling with the bands within 26 meV of the edge, uncorrected for the cell's charge, and a point charge's Sommerfeld factor at HSE06's harmonic mean mass. That analysis is by our own code. There is no spin–orbit coupling, dispersion term, vibrational entropy or narrowing of the gap by vibrations.", "lab_check": {"result": "This kind missed most of the marks that were set before it was compared with measurements. Only its levels passed. The figures are HSE06's, mostly for Si, Ge and GaN, and no gate oxide or silicon nitride was checked.", "levels": "Passed in HSE06 and DD-r²SCAN, and missed in the other two. 55 of 57 were found, and missed by 0.13 eV on average (10% of the gap), and by up to 0.67. DD-r²SCAN's missed by 0.13, HISS's by 0.18 and r²SCAN's by 0.28. Differences within a host missed by 0.14 eV, which is 90% of their mean size, though those over 0.2 eV had the right sign in 93% of pairs. The only three in oxides (Ga₂O₃ and ZnO) were all about 0.4 eV too shallow (34 to 71% of their depth). HSE06's gaps of GaN and AlN are 8% too narrow, and the other hybrids' 5 to 16% too wide. Oxides' gaps may be further off.", "relaxation_energies": "Missed. 20 were too large by 0.17 eV on average (53% of the measured mean), as an offset and not a factor, and the other hybrids' were larger still. In GaN about 0.07 eV of that comes from how the measured ones are defined. Changes within a host were good to 28%, and those over 0.1 eV had the right sign in 96% of pairs. Ten phonon energies were 37% too low, largely as they leave out the ions beyond the cell.", "light": "Missed. All 16 energies were too low, by 0.45 eV on average (17%; DD-r²SCAN's missed by 12% and HISS's by 11%) and by up to 1.3 in ZnO, though changes over 0.2 eV within a host all had the right sign. Ten widths in GaN were within 11% on average, but their order was unreliable.", "cross_sections": "Missed badly. 30 of 44 got a value. The 16 that release under three times their relaxation energy were off by a median factor of 10, and by up to 10⁵. The other 14 were off by a median factor of about 6,000, and by up to 10¹⁰ or more, nearly all too low, as were all 7 at attractive centres.", "barriers": "Missed. The cross-sections' own had a value for only 11, which missed by 0.02 eV on average, or as much as their size. Of the 16 classical barriers on the curves, 8 were under 0.1 eV, and the rest were 0.12 to 2.3 eV. So a high barrier or a small cross-section here doesn't show that the real capture is slow."}, "known_error": "A random sample, of 69 levels of 25 defects, was repeated in HSE06 in a cell about twice as large, at one k-point. In gaps over 2 eV the levels moved by 0.3% of the gap on average, the relaxation energies by 1.5% of their mean and the barriers by 5% of theirs. In narrower gaps those were 1.3%, 7% and 27%, the last mostly in a few cases. Cross-sections typically moved under twofold, but at worst by over 10⁵ (in Ge). By the later, fuller set of those repeats, about one in nine distances between the minima, and one in seven Huang–Rhys factors, moved by 10% or more. Searching 26 crossings in all coordinates changed their barriers by about 20% of their mean, and lowered 5 by over 0.1 eV. In a small cell, VASP's HSE06 repeated 172 sums of the two relaxation energies to 0.3% of their mean in the wider gaps, and to 0.5% in the narrower. In one more it ended in another electronic state, and was 55% higher. A barrier that rests on an extended curve is rough. Searching 61 defects again, with three times the random moves, found a lower state at 7 of their 183 stable charges (4%).", "definitions": "Q is the mass-weighted distance along the straight line from the higher charge's minimum (x = 0) to the lower's (x = 1). A charge's relaxation energy is its energy at the other's structure above its own minimum. Its phonon energy is from the cell's curvature along Q about that minimum, and its Huang–Rhys factor counts the phonons in its relaxation. A barrier on the curves is the least classical energy at which the two states meet, with the carrier at its band's edge. Tunnelling or a crossing off the line can make a real activation energy far lower, and a repulsive centre's field adds to it. Marcus's is (released − λ)²/4λ, for the mean relaxation energy λ, where the two are within twofold. A capture is inverted if it releases more than the final charge's relaxation energy. Light's energies are vertical ones, between the level and that band's edge. They're given where they lie in the gap and both charges keep the carrier on the defect, and don't show that it glows. A width is at half height, for a Gaussian. It takes one vibration along the line for all those in the cell, and so is narrower than they would give wherever soft and stiff ones both take part. A cross-section is for direct capture by many phonons alone, into one final structure, and is the coefficient over √(3kT/m), with the density-of-states mass. It leaves out capture through excited or hydrogen-like states, other vibrations, Auger capture and light, so a real one can be far larger. The carrier is taken to be in its band, though many oxides trap holes by themselves. A host's atom between the sites, with an empty site beside it, has sometimes just swung aside by about 1 Å, with its bonds whole. A small v is a vacancy.", "notes_with_values_in_HSE06_unless_they_name_another_method": ["Some of these results are doubtful; see the notes after them."], "band_gap_eV": {"HSE06": 8.11, "DD-r²SCAN": 10.15, "HISS": 9.45, "r²SCAN": 7.15}, "level_above_valence_band_eV": {"HSE06": 6.99, "DD-r²SCAN": 8.31, "HISS": 7.81, "r²SCAN": 6.29}, "distance_between_the_minima_u½Å": {"HSE06": 5.65, "DD-r²SCAN": 5.63, "HISS": 5.75, "r²SCAN": 5.65}, "longest_move_of_an_atom_Å": {"HSE06": 0.93, "DD-r²SCAN": 0.9, "HISS": 0.92, "r²SCAN": 0.93}, "part_of_each_relaxation_energy_from_ions_beyond_the_cell_eV": 0.39, "states": [{"charge": 0, "net_spin_μB": 1, "structure_in_HSE06": "One F lies 0.59 Å from a 4-fold site of O, with 2 Al at 1.78 Å.", "relaxation_energy_eV": {"HSE06": 2.67, "DD-r²SCAN": 2.83, "HISS": 2.87, "r²SCAN": 2.64}, "phonon_energy_meV": {"HSE06": 35, "DD-r²SCAN": 37, "HISS": 37, "r²SCAN": 35}, "Huang_Rhys_factor": {"HSE06": 69.0, "DD-r²SCAN": 70.0, "HISS": 71.0, "r²SCAN": 67.0}}, {"charge": -1, "net_spin_μB": 0, "structure_in_HSE06": "One F lies between the sites, with 2 Al at 1.73 to 1.91 Å and 2 O at 2.24 to 2.26 Å. A 4-fold site of O is empty, 1.14 Å from the F.", "relaxation_is_a_rough_one_from_an_extended_curve_in": "HSE06 and r²SCAN", "relaxation_energy_eV": {"HSE06": 1.81, "DD-r²SCAN": 2.05, "HISS": 2.15, "r²SCAN": 1.83}, "phonon_energy_meV": {"HSE06": 37, "DD-r²SCAN": 38, "HISS": 39, "r²SCAN": 38}, "Huang_Rhys_factor": {"HSE06": 42.0, "DD-r²SCAN": 47.0, "HISS": 49.0, "r²SCAN": 42.0}}], "electron_capture": {"reaction": "F_O(0) + e⁻ → F_O(-1)", "centre": "neutral", "energy_released_eV": {"HSE06": 1.13, "DD-r²SCAN": 1.84, "HISS": 1.63, "r²SCAN": 0.86}, "barrier_rests_on_an_extended_curve_in": "r²SCAN", "barrier_on_the_curves_eV": {"DD-r²SCAN": 0.02}, "Marcus's_barrier_eV": {"HSE06": 0.14, "DD-r²SCAN": 0.04, "HISS": 0.08, "r²SCAN": 0.21}, "absorbed_light_that_frees_the_carrier_eV": {"HSE06": 3.8, "DD-r²SCAN": 4.67, "HISS": 4.5, "r²SCAN": 3.49}, "doubts_on_the_cross_section": "A value over 1.1e-13 cm² passes what s-wave scattering allows at 300 K, so it only shows that the capture is very fast.", "direct_multiphonon_cross_section_at_300_K_cm²": {"HSE06": 5.1e-16, "DD-r²SCAN": 5.4e-13, "HISS": 3e-14, "r²SCAN": 2e-18}, "its_range_among_the_hybrids_in_decades": 3.0, "in_HSE06": {"coupling_eV_per_u½Å": 0.13, "coupling_taken_at": "F_O(-1)", "Sommerfeld_factor_at_300_K": 1.0, "coefficient_at_300_K_cm³_per_s": 9.7e-09, "cross_section_cm²": {"150 K": 5.5e-18, "450 K": 3.1e-15}, "its_activation_energy_near_300_K_eV": 0.13}}, "hole_capture": {"reaction": "F_O(-1) + h⁺ → F_O(0)", "centre": "attractive", "energy_released_eV": {"HSE06": 6.99, "DD-r²SCAN": 8.31, "HISS": 7.81, "r²SCAN": 6.29}, "barrier_on_the_curves_eV": {"HSE06": "over 2.5", "DD-r²SCAN": "over 2.5", "HISS": "over 2.5"}, "Marcus's_barrier_eV": {"HSE06": "over 2.5", "DD-r²SCAN": "over 2.5", "HISS": "over 2.5", "r²SCAN": 1.84}, "emitted_light_eV": {"HSE06": 4.31, "DD-r²SCAN": 5.48, "HISS": 4.95, "r²SCAN": 3.66}, "its_width_at_0_K_eV": {"HSE06": 0.73, "DD-r²SCAN": 0.74, "HISS": 0.74, "r²SCAN": 0.72}, "doubts_on_the_cross_section": "An attractive centre often captures much faster through its hydrogen-like states.", "direct_multiphonon_cross_section_at_300_K_cm²": {"HSE06": "under 1e-24", "DD-r²SCAN": "under 1e-24", "HISS": "under 1e-24", "r²SCAN": "under 1e-24"}, "in_HSE06": {"coupling_eV_per_u½Å": 0.0043, "coupling_taken_at": "F_O(-1)", "Sommerfeld_factor_at_300_K": 15.0}}, "agreement_between_methods": {"the_level_lies": {"in the gap's upper half": "HSE06, DD-r²SCAN, HISS and r²SCAN"}, "the_lower_barrier_on_the_curves_is": {"the electron's": "HSE06, DD-r²SCAN, HISS and r²SCAN"}, "the_electron's_capture_is": {"not inverted": "HSE06, DD-r²SCAN, HISS and r²SCAN"}, "the_hole's_capture_is": {"inverted": "HSE06, DD-r²SCAN, HISS and r²SCAN"}, "range_of_λ_among_the_hybrids_as_percent_of_its_mean": 11}, "atoms_in_HSE06": {"orbital_that_takes_the_carrier": "By Löwdin's projections at x = 0.5 and one k-point, which can make like atoms differ, it has 25% on Al3 (mostly p), 14% on Al4 (mostly p), 12% on Al1 (mostly p), 7% on F1 (mostly p) and 7% on O2 (mostly p), and 3% on the half of the atoms that is furthest from the defect.", "bonds_and_near_distances_that_change_most_Å_from_0_to_-1": ["Al1–O4 1.869 → 2.480", "O1–Al1 1.966 → 2.423", "Al1–F1 1.778 → 1.915", "O1–Al5 1.961 → 1.848", "Al5–O4 2.001 → 1.899", "Al4–O3 2.027 → 1.928"], "columns": "atom | place at x = 0, in Å from the defect's middle | move to x = 1, in Å | moments at x = 0 and 1, in μB | Bader charges likewise", "nearest_atoms": ["F1 | 0.00 0.00 0.00 | 0.08 0.71 0.59 | 0.13 0.00 | -1.01 -1.00", "Al1 | 0.43 -1.46 0.92 | -0.35 0.25 -0.42 | 0.03 0.00 | 2.59 1.85", "Al2 | 0.43 1.47 -0.91 | 0.00 0.06 0.02 | 0.03 0.00 | 2.59 2.59", "O1 | 1.10 -0.13 2.21 | 0.09 0.02 0.14 | 0.00 0.00 | -1.72 -1.71", "Al3 | -2.13 0.03 -1.31 | 0.15 -0.11 0.04 | 0.20 0.00 | 2.33 1.98", "Al4 | -2.13 -0.02 1.32 | 0.01 -0.01 -0.01 | 0.20 0.00 | 2.32 2.53", "O2 | -2.88 -1.31 0.00 | -0.04 -0.03 -0.01 | 0.09 0.00 | -1.78 -1.76", "O3 | -2.89 1.33 0.01 | 0.12 -0.06 0.02 | 0.09 0.00 | -1.78 -1.75", "O4 | 1.07 -2.67 2.19 | 0.01 -0.01 0.03 | 0.00 0.00 | -1.73 -1.71", "Al5 | 0.34 -1.37 3.53 | 0.04 -0.01 -0.11 | 0.00 0.00 | 2.59 2.59"]}, "curves_in_HSE06": {"columns": "x | Q in u½Å | the cell's energy in eV above its own minimum, of F_O(0) | of F_O(-1). Brackets mark a point that the curve leaves out, as one charge's electrons are changing their state there or before it, and a dash one that wasn't obtained.", "points": ["-0.58 | -3.27 | 2.642 | (4.179)", "-0.45 | -2.54 | 1.436 | (2.973)", "-0.32 | -1.79 | 0.635 | (2.158)", "-0.20 | -1.10 | 0.215 | (1.708)", "0.00 | 0.00 | 0.000 | (1.381)", "0.12 | 0.71 | 0.063 | 1.301", "0.25 | 1.41 | 0.214 | 1.222", "0.38 | 2.12 | 0.410 | 1.079", "0.50 | 2.82 | 0.633 | 0.850", "0.62 | 3.53 | 0.895 | 0.565", "0.75 | 4.23 | 1.230 | 0.286", "0.88 | 4.94 | 1.680 | 0.079", "1.00 | 5.65 | 2.279 | 0.000", "1.17 | 6.60 | 3.373 | 0.172", "1.31 | 7.42 | 4.574 | 0.616", "1.47 | 8.28 | 6.107 | 1.410", "1.62 | 9.17 | 7.980 | 2.610"]}, "host_crystal": {"primitive_cell_Å": ["-4.7596 0.0000 0.0000", "2.3798 -4.1219 0.0000", "-2.3798 1.3740 4.3321"], "supercell_matrix": [[-2, -3, -1], [0, 2, -1], [3, 0, -1]], "nearest_image_Å": 12.7, "means_over_directions_in_r²SCAN": {"optical_permittivity": 3.1, "static_permittivity": 10.1, "mean_longitudinal_optical_phonon_meV": 108}, "masses_of_one_band_and_valley_in_HSE06": {"electron": {"density_of_states": 0.38, "harmonic_mean": 0.38}, "hole": {"density_of_states": 2.1, "harmonic_mean": 0.9}}}, "notes_on_the_results": {"notes_with_values_in_HSE06_unless_they_name_another_method": ["F_O(0) is never the lowest charge (a negative U), by at least 0.53 eV: +1 and -1 are equal at 7.52 eV from the valence band's edge.", "In F_O(-1), F has left its site.", "In HSE06, DD-r²SCAN, HISS and r²SCAN an atom moves by over 0.6 Å, so one straight vibration describes the change only roughly."]}, "run_times": ["HSE06 relaxation and search for lower electronic states in our DFT code, 3 runs (190 atoms): 18 to 28 s each on one H100.", "HSE06 in our DFT code: both charges' relaxations, the points of both curves, and the searches for lower electronic states (190 atoms): 180 s on one H100.", "HSE06 relaxation of the perfect supercell, and band edges in the primitive cell, in our DFT code (190 atoms): 22 s on one H200.", "HSE06 electron–phonon couplings with the band edges in our DFT code (190 atoms): 113 s on one H100.", "DD-r²SCAN in our DFT code: both charges' relaxations, the points of both curves, and the searches for lower electronic states (190 atoms): 258 s on one H100.", "DD-r²SCAN relaxation of the perfect supercell, and band edges in the primitive cell, in our DFT code (190 atoms): 15 s on one H100.", "HISS in our DFT code: both charges' relaxations, the points of both curves, and the searches for lower electronic states (190 atoms): 256 s on one H100.", "HISS relaxation of the perfect supercell, and band edges in the primitive cell, in our DFT code (190 atoms): 28 s on one H200.", "r²SCAN in our DFT code: both charges' relaxations, the points of both curves, and the searches for lower electronic states (190 atoms): 828 s on 32 vCPUs (AMD EPYC 9755).", "r²SCAN relaxation of the perfect supercell, and band edges in the primitive cell, in our DFT code (190 atoms): 20 s on 32 vCPUs (Intel Xeon)."]}